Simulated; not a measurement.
{"formula": "Pd3Si", "space_group": "C2/m", "property": "Bader charges", "method": {"name": "r²SCAN, with Bader's analysis of the density", "program": "our DFT code", "known_error": "In our tests on over 100 crystals, our DFT code's and VASP's mean charges of an element differed by 0.01 e in the median, and by about 0.3 e at most, in perchlorates, where our DFT code's match a calculation with all the electrons."}, "notes": ["A Bader charge is not an oxidation state: in a salt it's usually smaller, and in an alloy it also counts how the atoms share the space.", "Our own script averages the atoms' charges, and gives any maximum of the density on a bond between two like atoms of a non-metal or metalloid to those atoms.", "Electrons between the atoms, as in an electride, count as an atom's unless the density has a maximum there."], "caution": "The crystal's structure or ground state is in some doubt; see the notes after the results.", "structure": {"cell": {"a": 7.687, "b": 7.742, "c": 5.401, "beta": 133.98}, "sites": [["Pd", "4g", 0, 0.1842, 0], ["Pd", "4h", 0, 0.2759, 0.5], ["Pd", "4i", 0.2867, 0, 0.6348], ["Si", "4i", 0.2787, 0, 0.0586]], "relaxed_in": "r²SCAN", "starting_structure": "a calculated one from the Alexandria database"}, "values": {"mean_charges_e": {"Pd": -0.36, "Si": 1.08}, "mean_basin_volumes_Å3": {"Pd": 15.9, "Si": 10.2}}, "ground_state": {"method": "r²SCAN", "program": "our DFT code", "energy_above_hull_meV_per_atom": 72, "magnetic_order": "none"}, "notes_on_the_results": {"notes": ["The remaining notes are on the crystal's structure and ground state.", "The crystal lies 72 meV per atom above another structure of this formula, one from the Materials Project in space group Pnma."]}, "run_times": {"this_property": ["Our DFT code, r²SCAN single point with Bader charges (8 atoms, 9×9×9 k-mesh): 13 s on 16 vCPUs (AMD EPYC)."]}}